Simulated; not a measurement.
{"formula": "Na2IrO3", "space_group": "C2/m", "property": "the optical frequencies, with the atoms that move in each", "method": {"name": "lattice dynamics at Γ, starting from the crystal as relaxed in optB86b-vdW", "program": "VASP 6.6.1", "run_in": "optB86b-vdW", "as_run": ["VASP calculated the vibrations at Γ from displacements in optB86b-vdW, for the relaxed crystal, in its magnetic order."], "in_general": "The harmonic frequencies at the zone centre of the primitive cell are calculated in the ground state's own method and magnetic order, for a metal or an insulator. They leave out the longitudinal shift, anharmonicity and the rest of the zone, so they can't show that a crystal is stable. Against 15 or more crystals' measurements, r²SCAN's and HSE06's highest frequency was typically 2 or 3% off, more if soft. Our DFT code gives the force constants, or VASP the forces on displaced atoms, from which our own scripts take them. The scripts impose the crystal's symmetry and the acoustic sum rule, and find the modes.", "caveats": ["The ground state's runs didn't search the filling of the open d or f shell, so a state of lower energy, perhaps with a gap, may have been missed."]}, "notes": ["VASP calculated the vibrations at Γ from displacements in optB86b-vdW, for the relaxed crystal, in its magnetic order."], "values": {"lowest_optical_vibration_at_Γ_in_cm⁻¹": 125, "highest_vibration_at_Γ_without_the_longitudinal_shift_in_cm⁻¹": 531}, "structure": {"cell": {"a": 5.491, "b": 9.476, "c": 5.566, "beta": 109.53}, "sites": [["Na", "2a", 0, 0, 0], ["Na", "2d", 0, 0.5, 0.5], ["Na", "4g", 0, 0.3406, 0], ["Ir", "4h", 0, 0.1669, 0.5], ["O", "4i", 0.2048, 0, 0.7085], ["O", "8j", 0.2463, 0.1841, 0.2942]], "relaxed_in": "optB86b-vdW", "starting_structure": "a calculated one from the Materials Project"}, "notes_on_the_results": {"notes": ["Optical vibrations at Γ in cm⁻¹, each with the element that has the largest share of its kinetic energy: 125 (87% Na), 153 (76% Na), 153 (85% Ir), 154 (87% Na), 176 (90% Na), 187 (89% Ir), 191 (75% Ir), 197 (86% Na), 210 (86% Na), 221 (68% Na), 230 (66% Na), 246 (88% Na), 264 (87% Na), 265 (96% Na), 280 (90% Na), 360 (96% O), 362 (86% O), 369 (69% O), 383 (93% O), 386 (94% O), 392 (97% O), 405 (77% O), 419 (68% O), 419 (94% O), 423 (94% O), 445 (94% O), 466 (99% O), 467 (99% O), 471 (100% O), 474 (81% O), 501 (91% O), 503 (90% O), 531 (100% O).", "Each element's frequency in cm⁻¹, if one of its atoms moved in every primitive cell, all in step, with the other atoms held, as a root mean square over sites and directions: Na 234, Ir 202 and O 419. The root mean square of all the frequencies at Γ, with the three acoustic ones as zero, is 336 cm⁻¹."]}, "run_times": {"this_calculation": ["VASP, optB86b-vdW forces in one displaced cell for Γ phonons, 22 runs (12 atoms, 9×9×9 k-mesh, spin-polarised): 11 to 41 min each on 16 vCPUs, summing to 10 h."]}}